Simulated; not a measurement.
{"material": "P6₃/mmc AuSn(10-10) on Pnnm PtGe₂(010)", "family": "joints between two conductors", "design": {"substrate": "PtGe2", "film": "AuSn", "fit": 1}, "method": "One abrupt interface between two stoichiometric slabs in vacuum, at 0 K, with the film strained to the substrate. Each crystal was relaxed beforehand in r²SCAN+rVV10 in VASP. The learned potential PET-MAD ranked its faces and endings, and with D3 chose the arrangement, and but for a ferromagnet set the film's thinning and inner displacements and each slab's far face, which DFT holds as they are. r²SCAN+rVV10 in our DFT code (PAW, 480 eV, dipole correction) relaxed up to 6 Å on each side of the interface, and the same atoms of each slab alone, for up to three pairs of endings. The values are those of the pair with the highest work of separation less what its two cuts cost in the potential.", "check_against_measurements": {"summary": "The works were compared with published values for 30 pairs. The 6 pairs of solid elements, whose values rest on estimated surface energies, were 0.27 J/m² off (root mean square), but the 24 of a metal on a carbide, nitride or boride, mostly measured as liquid drops and then raised by 28% (the median by which the solid metals' calculated surface energies exceed their liquids' measured surface tensions), were 1.3 J/m² too high on average, and their differences hardly beat predicting none (1.15 against 1.26 J/m²). The work functions of 41 faces, nearly all of elements, were 0.31 eV off, and 0.11 eV too low on average. Works between other compounds, and the distance, are unchecked. About a fifth of the library was added after this comparison: most of its magnets, ordered alloys and semimetals, every crystal of over 24 atoms, and those with Pr, Nd or a noble gas.", "properties": {"work of separation": {"bar": "missed, with an error in a change of 1.18 J/m², against a bar of 0.45 and 1.44 for predicting no change", "least_change_taken_as_resolved": "1.45 J/m²"}, "contact potential": {"bar": "missed, with an error in a change of 0.41 eV, against a bar of 0.30 and 0.82 for predicting no change", "least_change_taken_as_resolved": "0.45 eV"}}}, "warnings": ["Nothing tests whether the two crystals would react, or whether this interface could be grown. Other faces, endings or oxygen contents can give very different values."], "substrate": {"formula": "PtGe2", "space_group": "Pnnm", "lattice_lengths_A": [5.759, 6.216, 2.939], "face": "(010)", "cells_in_the_ending": 1, "outer_planes_before_relaxing": "Ge, Pt at 0.8 Å, Ge at 1.6 Å", "bare_work_function_eV": 4.65}, "film": {"formula": "AuSn", "space_group": "P6_3/mmc", "lattice_lengths_A": [4.334, 4.334, 5.586], "face": "(10-10)", "cells_in_the_ending": 1, "outer_planes_before_relaxing": "Sn, Au₂ at 1.3 Å, Sn at 2.5 Å", "bare_work_function_eV": 4.4}, "fit": "2 cells of AuSn(10-10) on 3 of PtGe₂(010), with [0001] along [100], in 50.8 Å² and 68 atoms; the film is strained by +3.1% and +1.7% in the plane and −3.0% along its normal", "values": {"work_of_separation_J_per_m2": 1.77, "shortest_distance_across_A": 2.56, "contact_potential_eV": -0.25}, "standard_errors": {}, "definitions": {"work_of_separation_J_per_m2": "The energy to part the interface into two relaxed slabs, with the film still strained.", "shortest_distance_across_A": "The shortest distance between an atom of the substrate and one of the film.", "contact_potential_eV": "The film's work function less the substrate's, on the bare faces that join."}, "search": ["the learned potential PET-MAD, with D3's dispersion, relaxed 32 placings, and has a work of separation of 1.87 J/m² for this one", "PtGe₂ ends, before relaxing and in one cell of its face, in Ge, Pt at 0.8 Å, Ge at 1.6 Å", "AuSn ends, before relaxing and in one cell of its face, in Sn, Au₂ at 1.3 Å, Sn at 2.5 Å"], "other_endings": [], "bonding": "shortest distance across 2.56 Å (Au–Ge, the film's atom first); contacts within 1.17 times their covalent radii and 0.7 Å of both atoms' shortest: Au–Ge 5.9 per nm² at 2.56–2.69 Å, Sn–Pt 3.9 per nm² at 2.71 Å", "structure": {"cell_A": [[0.0, 5.759, 0.0], [-8.816, 0.0, 0.0], [0.0, 0.0, 38.4]], "symbols": "Ge Pt Ge Ge Pt Ge Ge Pt Ge Ge Pt Ge Ge Pt Ge Ge Pt Ge Ge Pt Ge Ge Pt Ge Ge Pt Ge Ge Pt Ge Ge Pt Ge Ge Pt Ge Sn Au Au Sn Sn Au Au Sn Sn Au Au Sn Sn Au Au Sn Sn Au Au Sn Sn Au Au Sn Sn Au Au Sn Sn Au Au Sn", "substrate_atoms": 36, "positions_from_the_learned_potential_A": [[-5.87, 4.78, 6.55], [-4.41, 2.92, 7.42], [-5.87, 0.99, 8.11], [-4.4, 3.84, 9.69], [-5.87, 0.01, 10.44], [-4.4, 1.9, 11.26], [-5.88, 4.78, 12.74], [-4.39, 2.89, 13.54], [-5.88, 0.97, 14.29], [-4.44, 3.89, 15.81], [-5.88, 0.06, 16.58], [-4.45, 1.98, 17.4], [-2.94, 4.78, 6.55], [-1.47, 2.92, 7.42], [-2.93, 0.99, 8.11], [-1.46, 3.84, 9.69], [-2.94, 0.01, 10.44], [-1.47, 1.9, 11.26], [-2.93, 4.82, 12.77], [-1.47, 2.9, 13.58], [-2.92, 0.97, 14.38], [-1.47, 3.86, 15.92], [-2.98, 0.01, 16.69], [-1.47, 1.9, 17.54], [-8.81, 4.78, 6.55], [-7.34, 2.92, 7.42], [-8.81, 0.99, 8.11], [-7.34, 3.84, 9.69], [-8.81, 0.01, 10.44], [-7.34, 1.9, 11.26], [-0.01, 4.82, 12.77], [-7.36, 2.89, 13.54], [-0.02, 0.97, 14.38], [-7.32, 3.89, 15.81], [-8.78, 0.01, 16.69], [-7.31, 1.97, 17.4], [-5.86, 1.1, 31.85], [-8.06, 5.41, 30.79], [-8.06, 2.55, 30.79], [-1.45, 3.98, 29.78], [-8.08, 1.1, 28.32], [-5.87, 5.42, 27.25], [-5.87, 2.54, 27.25], [-8.08, 3.98, 26.09], [-5.87, 1.1, 24.78], [-8.1, 5.46, 23.6], [-8.02, 2.58, 23.66], [-1.47, 3.89, 22.59], [-7.98, 1.39, 21.13], [-5.88, 5.53, 20.08], [-5.89, 2.63, 19.56], [-8.23, 4.45, 19.0], [-1.45, 1.1, 31.85], [-3.66, 5.41, 30.79], [-3.65, 2.55, 30.79], [-5.86, 3.98, 29.78], [-3.67, 1.1, 28.32], [-1.47, 5.42, 27.25], [-1.47, 2.54, 27.25], [-3.67, 3.98, 26.09], [-1.47, 1.1, 24.78], [-3.66, 5.47, 23.6], [-3.73, 2.58, 23.67], [-5.87, 4.03, 22.43], [-3.78, 1.4, 21.13], [-1.48, 5.71, 20.55], [-1.48, 2.76, 19.95], [-3.54, 4.45, 19.01]], "relaxed_positions_A": [[-5.87, 4.78, 6.55], [-4.41, 2.92, 7.42], [-5.87, 0.99, 8.11], [-4.4, 3.84, 9.69], [-5.87, 0.01, 10.44], [-4.4, 1.9, 11.26], [-5.88, 4.78, 12.75], [-4.38, 2.9, 13.54], [-5.88, 1.0, 14.26], [-4.43, 3.92, 15.8], [-5.88, 0.08, 16.54], [-4.47, 1.99, 17.36], [-2.94, 4.78, 6.55], [-1.47, 2.92, 7.42], [-2.93, 0.99, 8.11], [-1.46, 3.84, 9.69], [-2.94, 0.01, 10.44], [-1.47, 1.9, 11.26], [-2.93, 4.83, 12.77], [-1.47, 2.92, 13.56], [-2.92, 0.99, 14.37], [-1.47, 3.89, 15.89], [-2.96, 0.03, 16.7], [-1.47, 1.93, 17.51], [-8.81, 4.78, 6.55], [-7.34, 2.92, 7.42], [-8.81, 0.99, 8.11], [-7.34, 3.84, 9.69], [-8.81, 0.01, 10.44], [-7.34, 1.9, 11.26], [-0.0, 4.83, 12.77], [-7.37, 2.9, 13.54], [-0.02, 0.99, 14.37], [-7.32, 3.92, 15.8], [-8.8, 0.03, 16.7], [-7.28, 1.99, 17.36], [-5.86, 1.12, 31.86], [-8.07, 5.42, 30.8], [-8.07, 2.57, 30.81], [-1.45, 4.0, 29.79], [-8.08, 1.12, 28.34], [-5.88, 5.44, 27.27], [-5.88, 2.56, 27.27], [-8.08, 4.0, 26.1], [-5.88, 1.12, 24.79], [-8.09, 5.48, 23.58], [-8.02, 2.59, 23.67], [-1.47, 3.9, 22.6], [-7.98, 1.35, 21.15], [-5.88, 5.54, 20.08], [-5.88, 2.63, 19.56], [-8.22, 4.49, 19.0], [-1.45, 1.12, 31.86], [-3.66, 5.42, 30.8], [-3.66, 2.57, 30.81], [-5.86, 4.0, 29.79], [-3.67, 1.12, 28.34], [-1.47, 5.44, 27.27], [-1.47, 2.56, 27.27], [-3.67, 4.0, 26.1], [-1.47, 1.12, 24.79], [-3.67, 5.48, 23.58], [-3.74, 2.59, 23.67], [-5.88, 4.02, 22.42], [-3.78, 1.35, 21.15], [-1.47, 5.69, 20.54], [-1.47, 2.74, 19.94], [-3.54, 4.49, 19.0]], "largest_force_eV_per_A": 0.015}, "run_times": ["structure search with the learned potential PET-MAD and D3 (68 atoms): 120 s on 16 vCPUs (AMD EPYC).", "r²SCAN+rVV10 relaxation of a slab in our DFT code, 3 runs (32 to 68 atoms): 29 to 172 s each on 16 vCPUs (AMD EPYC, Intel Xeon).", "r²SCAN+rVV10 single point of a slab in our DFT code, 3 runs (32 to 68 atoms): 29 to 186 s each on 16 vCPUs (AMD EPYC, Intel Xeon)."]}